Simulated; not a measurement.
{"subject": "β-Ga₂O₃ with In on 2.5% of the Ga sites (9.5×10²⁰ cm⁻³)", "series": ["Dopants on 2.5% of the Ga sites of β-Ga₂O₃ (9.5×10²⁰ cm⁻³)", "In on Ga in β-Ga₂O₃"], "host": {"name": "β-Ga₂O₃", "space_group": "C2/m", "conventional_vectors_ang": {"a": [12.256, 0.0, 0.005], "b": [0.0, 3.04, 0.0], "c": [-1.389, 0.0, 5.641]}, "about": "Its lattice was relaxed beforehand in our DFT code, with r²SCAN.", "conduction_edge_at": "Γ", "valence_edge_at": "a point 0.70 Å⁻¹ from Γ"}, "cell": {"about": "One neutral dopant in a periodic cell with the undoped lattice, so the dopants form an ordered array, all of them substitutional, with no pairs, clusters or compensating defects. It doesn't show whether so much can be dissolved, or how much of it would be active in a real sample. In particular, one neutral dopant can't form a negative DX centre by taking another's electron.", "formula": "Ga39O60In", "nearest_dopants_apart_ang": 10.6, "vectors_ang": [[4.74, 7.599, 5.643], [-4.74, 7.599, -5.643], [-2.777, 0.0, 11.282]]}, "structure": {"method": "r²SCAN in VASP 6.6.1 (our patched build), on a k-mesh of 3×3×3, through Γ, with our own optimiser. PBEsol first relaxed 12 starts with no symmetry in a cell of 60 atoms: the dopant on each of the 2 distinct sites, and on the best one or two, with its neighbours moved out or in, with a bond broken in either of two ways, and shaken. r²SCAN then relaxed the lowest few there, each with the symmetry that it nearly had, and the best once more with no symmetry and a bond stretched. The lowest, and up to three others that might be lower at this concentration, were then relaxed in this cell. A form with less symmetry is taken only if it's lower by about 0.03 eV. In r²SCAN, a dopant whose valence differs from the replaced atom's began with a moment, and unless one is given lost it, or was lower without it. A hybrid's own relaxation, which wasn't run, might trap a carrier that this leaves free.", "site": "Ga 4i, beside 6 O", "point_group": "m", "keeps_the_site's_symmetry": true, "dopant's_move_ang": 0.04, "bonds_ang": ["O 2.071", "O 2.092", "O 2.092", "O 2.154", "O 2.191", "O 2.191"], "the_replaced_atom's_bonds_ang": ["O 1.938", "O 1.945", "O 1.945", "O 2.012", "O 2.073", "O 2.073"], "atoms_near_the_dopant_ang": ["In 0.000 0.000 0.000", "O 2.044 0.000 0.337", "O -0.438 1.662 1.192", "O -0.438 -1.662 1.192", "O -2.004 0.000 -0.789", "O 0.142 1.611 -1.479", "O 0.142 -1.611 -1.479", "Ga -0.012 3.084 -0.041", "Ga -0.012 -3.083 -0.041", "Ga -1.751 1.531 -2.152", "Ga -1.751 -1.531 -2.152", "O 1.087 0.000 3.134", "Ga 0.100 1.546 2.934", "Ga 0.100 -1.546 2.933", "Ga -3.281 0.000 0.570", "Ga 2.964 -1.551 0.606", "Ga 2.964 1.551 0.606", "O 2.464 0.000 -2.443", "Ga 1.490 1.534 -2.760", "Ga 1.490 -1.534 -2.760", "O -1.359 0.000 -3.295", "O 1.904 -3.030 0.298", "O 1.904 3.030 0.298", "O -2.761 0.000 2.334", "O -1.911 3.052 -0.737", "O -1.911 -3.052 -0.737"]}, "lattice_strain": {"method": "r²SCAN in VASP 6.6.1 (our patched build): the doped cell's stress, less the undoped cell's and corrected for the plane waves' cutoff and the forces left on its atoms, over the host's stiffness. This is the strain that would free the cell, to first order, averaged over the dopant's orientations. It includes the free carriers' own effect. The bands below are at the undoped lattice, and the gap's further change is the undoped host's under this strain, in r²SCAN.", "known_error": "Against measured lattices, for 17 dopants in Si, Ge, diamond, GaAs, GaSb and two oxides, the median error in the strain over the dopants' density was 0.25 Å³, or 9%, with every sign right, which passed our check. In those oxides, Nb's in SrTiO₃ was 1% too large, and Sn's in In₂O₃ 37% too small. It has no layered host.", "mean_linear_strain_percent": 0.269, "by_axis_percent": {"along a": 0.306, "along b": 0.319, "normal to a and b": 0.181}, "linear_strain_over_the_dopants'_density_ang3": 2.83, "gap's_further_change_eV": -0.063}, "bands": {"method": "Each method is a self-consistent run in VASP 6.6.1 (our patched build) on the structure above, with a Gaussian smearing of 0.08 eV and no spin–orbit coupling. Our own script unfolds its orbitals by projecting them on the host's Bloch states. A doped cell's band edge is where most of the weight of the host's edge state has gone, so the dopant's own states may lie in the gap beyond it. Where the dopant splits degenerate states, an edge or valley is the mean of those that fold onto one k-point of the cell. Changes are from the same cell with no dopant, and an edge's own shift is against the mean potential at the cores of the host's atoms beyond the dopant's neighbours. A share on an atom is that of the weight within all the atoms' spheres. Carriers count as free where over half of their orbital (or 35%, if that gives a whole number of them) lies on the host's few states nearest the edge, or nearly all on its nearest dozen, and the edge itself holds some. Two filled orbitals that share one such state evenly count as one. The plane waves reach 430 eV, with the PAW files Ga_d_GW, In_d_GW and O_GW. The array folds host states near the conduction edge onto each other, and the dopant's self-consistent potential mixes them. The scattering potential is the root-mean-square matrix element between those that first become nearly level, about 1.19 eV from the edge and 0.67 Å⁻¹ apart, times the cell's volume. Where a second band is nearly level at the same wavevector, the mean includes the element with it too, which may be zero by symmetry. In the Born approximation the rate of scattering between them goes as its square. It isn't a mobility, and says nothing of scattering between other states. It's left out where the dopant mixes them strongly with further levels.", "known_error": "For 11 isovalent dopants in tetrahedral hosts and In₂O₃, HSE06's change of gap, with the lattice free, always had the measured sign, and a median error of 0.02 eV, or 18% (15 to 34% in the meta-GGAs). It missed our check on the differences between one host's dopants. In our tests on F in ZnO and Al in Si, a cutoff of 620 eV with finer grids moved the meta-GGAs' change of gap, Fermi level and mass by at most 1%. For Al in 54 atoms of Si, a finer k-mesh moved HSE06's by 3%, 1% and under 1%. The array's shape matters. For 147 dopants in two shapes of cell, scaled to one concentration, r²SCAN's change of gap differed by a median of 0.012 eV (28% of it), and for one in ten by over 0.04 eV, or more than its own size. ", "HSE06, a screened hybrid": {"k_mesh": "2×2×2, shifted off Γ", "spin": "It was run without spin.", "outcome": "It gives no free carriers.", "undoped_gap_eV": 4.151, "gap_change_eV": 0.015, "conduction_edge": {"shift_eV": 0.008, "weight_kept_percent": 100, "on_the_dopant_percent": 2.1}, "valence_edge": {"shift_eV": -0.007, "weight_kept_percent": 99, "on_the_dopant_percent": 0.3}, "gap_between_the_cell's_filled_and_empty_bands_at_the_k_points_run_eV": 4.162, "conduction_band_at_the_level_that_one_electron_for_each_dopant_would_reach": {"slope_over_the_undoped_band's": 1.0, "with_only_the_seven_nearest_put_down_to_the_array": 1.0, "with_the_array's_own_slowing": 1.0, "weight_kept_percent": 99, "on_the_dopant_percent": 1.9, "mostly_in_its_shell": "s", "on_the_replaced_atom_when_undoped_percent": 1.3}, "scattering_potential_for_electrons_eV_ang3": 16.0}, "r²SCAN, a meta-GGA": {"k_mesh": "3×3×3, through Γ", "spin": "It was run without spin.", "outcome": "It gives no free carriers.", "undoped_gap_eV": 2.964, "gap_change_eV": 0.017, "conduction_edge": {"shift_eV": 0.01, "weight_kept_percent": 100, "on_the_dopant_percent": 2.3}, "valence_edge": {"shift_eV": -0.007, "weight_kept_percent": 99, "on_the_dopant_percent": 0.3}, "gap_between_the_cell's_filled_and_empty_bands_at_the_k_points_run_eV": 2.979, "conduction_band_at_the_level_that_one_electron_for_each_dopant_would_reach": {"slope_over_the_undoped_band's": 1.0, "with_only_the_seven_nearest_put_down_to_the_array": 1.0, "with_the_array's_own_slowing": 1.0, "weight_kept_percent": 99, "on_the_dopant_percent": 2.1, "mostly_in_its_shell": "s", "on_the_replaced_atom_when_undoped_percent": 1.3}, "scattering_potential_for_electrons_eV_ang3": 13.0}, "TASK, a meta-GGA made for band gaps": {"k_mesh": "3×3×3, through Γ", "spin": "It was run without spin.", "outcome": "It gives no free carriers.", "undoped_gap_eV": 4.059, "gap_change_eV": 0.014, "conduction_edge": {"shift_eV": 0.006, "weight_kept_percent": 100, "on_the_dopant_percent": 1.8}, "valence_edge": {"shift_eV": -0.008, "weight_kept_percent": 99, "on_the_dopant_percent": 0.3}, "gap_between_the_cell's_filled_and_empty_bands_at_the_k_points_run_eV": 4.07, "conduction_band_at_the_level_that_one_electron_for_each_dopant_would_reach": {"slope_over_the_undoped_band's": 1.0, "with_only_the_seven_nearest_put_down_to_the_array": 1.0, "with_the_array's_own_slowing": 1.0, "weight_kept_percent": 99, "on_the_dopant_percent": 1.7, "mostly_in_its_shell": "s", "on_the_replaced_atom_when_undoped_percent": 1.3}, "scattering_potential_for_electrons_eV_ang3": 15.0}, "LAK, a meta-GGA made for gaps and bonding": {"k_mesh": "3×3×3, through Γ", "spin": "It was run without spin.", "outcome": "It gives no free carriers.", "undoped_gap_eV": 3.245, "gap_change_eV": 0.02, "conduction_edge": {"shift_eV": 0.013, "weight_kept_percent": 100, "on_the_dopant_percent": 2.2}, "valence_edge": {"shift_eV": -0.008, "weight_kept_percent": 99, "on_the_dopant_percent": 0.3}, "gap_between_the_cell's_filled_and_empty_bands_at_the_k_points_run_eV": 3.263, "conduction_band_at_the_level_that_one_electron_for_each_dopant_would_reach": {"slope_over_the_undoped_band's": 1.0, "with_only_the_seven_nearest_put_down_to_the_array": 1.0, "with_the_array's_own_slowing": 1.0, "weight_kept_percent": 99, "on_the_dopant_percent": 2.0, "mostly_in_its_shell": "s", "on_the_replaced_atom_when_undoped_percent": 1.3}, "scattering_potential_for_electrons_eV_ang3": 12.0}, "agreement": "The methods agree on the number of free carriers. At the undoped lattice the gap widens in HSE06, r²SCAN, TASK and LAK."}, "run_times": ["PBEsol relaxation of a doped cell in VASP, 12 runs (60 atoms): 200 to 952 s each on 8 vCPUs (AMD EPYC, Intel Xeon).", "r²SCAN relaxation of a doped cell in VASP, 4 runs (60 to 100 atoms): 1,214 to 2,582 s each on 32 vCPUs (AMD EPYC).", "r²SCAN bands of the doped cell in VASP (100 atoms): 1,063 s on 32 vCPUs (AMD EPYC).", "r²SCAN bands of the undoped cell in VASP (100 atoms): 1,295 s on 32 vCPUs (AMD EPYC).", "TASK bands of the doped cell in VASP (100 atoms): 2,188 s on 32 vCPUs (AMD EPYC).", "TASK bands of the undoped cell in VASP (100 atoms): 990 s on 32 vCPUs (AMD EPYC).", "LAK bands of the doped cell in VASP (100 atoms): 1,718 s on 32 vCPUs (Intel Xeon).", "LAK bands of the undoped cell in VASP (100 atoms): 1,536 s on 32 vCPUs (AMD EPYC).", "the doped cell's bands in VASP, with no result as it stopped with an error: 21,558 s on 32 vCPUs (AMD EPYC).", "HSE06 bands of the doped cell in VASP (100 atoms): 16,364 s on 32 vCPUs (Intel Xeon).", "HSE06 bands of the undoped cell in VASP (100 atoms): 15,201 s on 32 vCPUs (AMD EPYC).", "r²SCAN stress of the doped cell in VASP (100 atoms): 1,172 s on 32 vCPUs (AMD EPYC).", "r²SCAN stress of the undoped cell in VASP (100 atoms): 1,698 s on 32 vCPUs (AMD EPYC)."]}